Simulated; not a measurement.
{"formula": "CaMnO3", "space_group": "Imma", "property": "Bader charges", "method": {"name": "r²SCAN+U (U = 1.7 eV on Mn), with Bader's analysis of the density", "program": "our DFT code", "known_error": "In our tests on over 100 crystals, our DFT code's and VASP's mean charges of an element differed by 0.01 e in the median, and by about 0.3 e at most, in perchlorates, where our DFT code's match a calculation with all the electrons."}, "notes": ["A Bader charge is not an oxidation state: in a salt it's usually smaller, and in an alloy it also counts how the atoms share the space.", "Our own script averages the atoms' charges, and gives any maximum of the density on a bond between two like atoms of a non-metal or metalloid to those atoms.", "The remaining notes are on the crystal's structure and ground state.", "In our tests on oxides, the gap in r²SCAN with a U missed measured ones by 0.5 eV on average, and was about as often too wide as too narrow.", "r²SCAN+U can choose the wrong magnetic order, or give one to a crystal that really has none."], "caution": "The crystal's structure or ground state is in some doubt; see the notes after the results.", "values": {"mean_charges_e": {"Ca": 1.61, "Mn": 2.03, "O": -1.21}, "mean_basin_volumes_Å3": {"Ca": 11.0, "Mn": 6.5, "O": 11.4}}, "structure": {"cell": {"a": 5.251, "b": 7.394, "c": 5.31}, "sites": [["Ca", "4e", 0, 0.25, 0.4921], ["Mn", "4a", 0, 0, 0], ["O", "4e", 0, 0.25, 0.9245], ["O", "8g", 0.25, 0.0414, 0.25]], "relaxed_in": "r²SCAN+U (U = 1.7 eV on Mn)", "starting_structure": "a calculated one from the Open Quantum Materials Database"}, "ground_state": {"method": "r²SCAN+U", "program": "our DFT code", "energy_above_hull_meV_per_atom": 22, "magnetic_order": "antiferromagnetic"}, "notes_on_the_results": {"notes": ["The remaining notes are on the crystal's structure and ground state.", "The crystal's relaxation began in space group C2/c with 20 atoms in the primitive cell, and ended within 0.03 Å of the higher symmetry of space group Imma.", "Another structure of this formula, one from the Materials Project in space group Pnma, lies 9 meV per atom below the crystal."]}, "run_times": {"this_property": ["Our DFT code, r²SCAN+U single point with Bader charges (20 atoms, 192 k-points, spin-polarised): 23 s on 16 vCPUs (AMD EPYC)."]}}